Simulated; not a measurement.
{"formula": "C2H12CuN8O8", "space_group": "C2/c", "property": "electric field gradients and quadrupole couplings", "method": {"name": "r²SCAN+rVV10", "program": "dft", "known_error": "In our tests on 74 crystals, none a known magnet or with a U, 83 quadrupole couplings lay typically 10% from the measured ones, but small ones can be far off, and in four salts with nearly degenerate d orbitals Fe's Mössbauer splittings were mostly 1.6 to 3 times too large."}, "notes": ["The gradients are for atoms at rest. Vzz is the tensor's principal value of largest size. A coupling is the size of eQVzz/h, for the isotope's tabulated quadrupole moment Q (Stone, IAEA, INDC(NDS)-0833, 2021). A site's number counts its element's sites in the structure's order.", "The gradients are those of the magnetic state, whose order, uneven filling of the orbitals or slight distortion can give a site a gradient or an asymmetry that the structure's symmetry forbids. Where it makes a site's atoms differ, the largest is given. An NQR line leaves out the hyperfine field of that order, which would split it.", "Our tests had no ²H, and no ¹⁴N in a molecule. Where water or a CH₃, NH₃ or NH₄ group turns, a measured coupling is an average, and can be far smaller.", "The remaining notes are on the crystal's structure and ground state.", "Without a U, the gap in r²SCAN+rVV10 of a compound with moments on an open d shell can be several times too narrow.", "r²SCAN+rVV10 can choose the wrong magnetic order, or give one to a crystal that really has none."], "caution": "Some of these results are doubtful; see the notes after them.", "structure": {"cell": {"a": 12.684, "b": 9.986, "c": 8.985, "beta": 108.51}, "sites": [["Cu", "4e", 0, 0.174, 0.25], ["C", "8f", 0.0556, 0.3117, 0.746], ["O", "8f", 0.0008, 0.1692, 0.542], ["O", "8f", 0.1065, 0.4534, 0.9504], ["O", "8f", 0.1667, 0.2538, 0.5962], ["O", "8f", 0.2388, 0.3678, 0.8748], ["N", "8f", 0.0778, 0.2429, 0.6256], ["N", "8f", 0.1097, 0.3159, 0.245], ["N", "8f", 0.1209, 0.0345, 0.3061], ["N", "8f", 0.1386, 0.3798, 0.8596], ["H", "8f", 0.0755, 0.3871, 0.1629], ["H", "8f", 0.1004, 0.0454, 0.8619], ["H", "8f", 0.14, 0.3608, 0.3517], ["H", "8f", 0.1372, 0.0018, 0.2085], ["H", "8f", 0.1752, 0.2754, 0.2184], ["H", "8f", 0.1937, 0.0723, 0.3784]], "relaxed_in": "r²SCAN+rVV10", "starting_structure": "a measured one from the Crystallography Open Database"}, "values": {"sites": {"Cu": {"Vzz_1e21_V_per_m2": -6.7, "asymmetry": 0.01, "Vzz_axis": "at 83° to its shortest bond (to N)", "isotope": "63Cu", "quadrupole_coupling_size_MHz": 35.6, "highest_NQR_line_MHz": 17.8}, "C": {"Vzz_1e21_V_per_m2": -4.2, "asymmetry": 0.55}, "O1": {"Vzz_1e21_V_per_m2": 21.2, "asymmetry": 0.84, "isotope": "17O", "quadrupole_coupling_size_MHz": 13.1, "highest_NQR_line_MHz": 3.56}, "O2": {"Vzz_1e21_V_per_m2": 21.1, "asymmetry": 0.91, "isotope": "17O", "quadrupole_coupling_size_MHz": 13.0, "highest_NQR_line_MHz": 3.5}, "O3": {"Vzz_1e21_V_per_m2": -20.7, "asymmetry": 0.99, "isotope": "17O", "quadrupole_coupling_size_MHz": 12.8, "highest_NQR_line_MHz": 3.4}, "O4": {"Vzz_1e21_V_per_m2": -20.7, "asymmetry": 0.98, "isotope": "17O", "quadrupole_coupling_size_MHz": 12.8, "highest_NQR_line_MHz": 3.4}, "N1": {"Vzz_1e21_V_per_m2": 1.9, "asymmetry": 0.55, "isotope": "14N", "quadrupole_coupling_size_MHz": 0.941, "highest_NQR_line_MHz": 0.836}, "N2": {"Vzz_1e21_V_per_m2": -4.6, "asymmetry": 0.14, "isotope": "14N", "quadrupole_coupling_size_MHz": 2.28, "highest_NQR_line_MHz": 1.78}, "N3": {"Vzz_1e21_V_per_m2": -4.95, "asymmetry": 0.11, "isotope": "14N", "quadrupole_coupling_size_MHz": 2.45, "highest_NQR_line_MHz": 1.9}, "N4": {"Vzz_1e21_V_per_m2": 1.75, "asymmetry": 0.66, "isotope": "14N", "quadrupole_coupling_size_MHz": 0.865, "highest_NQR_line_MHz": 0.792}, "H1": {"Vzz_1e21_V_per_m2": 3.48, "asymmetry": 0.07, "isotope": "2H", "quadrupole_coupling_size_MHz": 0.24, "highest_NQR_line_MHz": 0.184}, "H2": {"Vzz_1e21_V_per_m2": 3.35, "asymmetry": 0.09, "isotope": "2H", "quadrupole_coupling_size_MHz": 0.231, "highest_NQR_line_MHz": 0.179}, "H3": {"Vzz_1e21_V_per_m2": 3.46, "asymmetry": 0.07, "isotope": "2H", "quadrupole_coupling_size_MHz": 0.239, "highest_NQR_line_MHz": 0.183}, "H4": {"Vzz_1e21_V_per_m2": 3.57, "asymmetry": 0.07, "isotope": "2H", "quadrupole_coupling_size_MHz": 0.247, "highest_NQR_line_MHz": 0.19}, "H5": {"Vzz_1e21_V_per_m2": 3.33, "asymmetry": 0.06, "isotope": "2H", "quadrupole_coupling_size_MHz": 0.23, "highest_NQR_line_MHz": 0.176}, "H6": {"Vzz_1e21_V_per_m2": 3.49, "asymmetry": 0.07, "isotope": "2H", "quadrupole_coupling_size_MHz": 0.241, "highest_NQR_line_MHz": 0.185}}}, "ground_state": {"method": "r²SCAN+rVV10", "program": "dft", "energy_above_hull_meV_per_atom": 464, "magnetic_order": "ferromagnetic", "kind_of_order_is_decided_in_this_method": false}, "notes_on_the_results": {"notes": ["By Löwdin's projections, Cu's d orbitals hold 9.34 electrons, and dxy + dx²−y² − (dxz + dyz)/2 − dz² is −0.56, with z along the axis of Vzz. These counts move charge from anions to cations, so they compare only between sites with like neighbours, and to about 0.03 electron. A positive imbalance makes Vzz more positive, but uneven p orbitals, which aren't counted, often outweigh it.", "Where the asymmetry is near 1, Vzz's sign and axis say little.", "The remaining notes are on the crystal's structure and ground state.", "Its volume ends 7% smaller than in the measured structure from which it began. The calculation leaves out thermal and zero-point expansion.", "The magnetic order is undecided, since the lowest states are too close to rank with confidence.", "The gap depends on the order: in r²SCAN+rVV10 and on the same k-points, another state, with opposed spins and no net moment, has a gap that is 0.06 eV wider."]}, "run_times": {"this_property": ["r²SCAN+rVV10 single point with electric field gradients (62 atoms, 96 k-points, spin-polarised): 54 s on 16 vCPUs (AMD EPYC).", "r²SCAN+rVV10 single point (62 atoms, 96 k-points, spin-polarised): 66 s on 16 vCPUs (AMD EPYC).", "Together these used 32 vCPU-minutes."]}}